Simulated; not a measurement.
{"formula": "Zr5Sn3P", "space_group": "P6_3/mcm", "property": "Mössbauer parameters", "of": {"nucleus": "119Sn"}, "method": {"name": "r²SCAN", "program": "dft", "known_error": "In our tests its isomer shifts missed 27 measured ones by 0.12 mm/s on average, and its splittings were typically a quarter off, and too large for tin(II)."}, "notes": ["The parameters are for atoms at rest. Velocities are for the γ ray of 23.87 keV. The splitting has the sign of eQVzz, for the excited level's tabulated quadrupole moment Q of −132 mb (Stone, IAEA, INDC(NDS)-0833, 2021).", "The isomer shift is against CaSnO₃ or SnO₂, from the density at the nucleus by a straight line that is fitted to the measured shifts of 27 sites. How well it ranks similar crystals hasn't been tested.", "Spin–orbit coupling is left out, which can move the gradients at and beside Sn. In our tests it moved some heavy elements' by next to nothing, and Bi's in Bi₂Se₃ by over half.", "Where the asymmetry is near 1, the signs and Vzz's axis say little."], "values": {"sites": {"Sn": {"isomer_shift_mm_per_s": 1.71, "quadrupole_splitting_mm_per_s": 1.19, "Vzz_1e21_V_per_m2": -12.6, "asymmetry": 0.94, "Vzz_axis": "at right angles to c"}}}, "structure": {"cell": {"a": 8.602, "c": 5.95}, "sites": [["Zr", "4d", "1/3", "2/3", 0], ["Zr", "6g", 0.25, 0, 0.25], ["Sn", "6g", 0.6004, 0, 0.25], ["P", "2b", 0, 0, 0]], "relaxed_in": "r²SCAN", "starting_structure": "a calculated one from the Materials Project"}, "ground_state": {"method": "r²SCAN", "program": "dft", "energy_above_hull_meV_per_atom": 0, "magnetic_order": "none"}, "notes_on_the_results": {"notes": ["By Löwdin's projections, Sn's valence shell holds 1.33 s and 3.12 p electrons, of which the p orbital along the axis of Vzz holds 1.12 electrons, and the two across it 1.00 each on average. These counts move charge from anions to cations, so they compare only between sites with like neighbours, and to about 0.03 electron. In our tests an imbalance of under 0.2 electron followed the gradient poorly. In a few test crystals an s electron was worth about +3.6 mm/s of shift, and a p electron −0.4."]}, "run_times": {"this_property": ["r²SCAN single point with electric field gradients, 2 runs (18 atoms): 9 s (324 k-points) and 11 s (704 k-points) on 16 vCPUs (AMD EPYC).", "r²SCAN single point (18 atoms, 324 k-points): 16 s on 16 vCPUs (AMD EPYC).", "Together these used 9.6 vCPU-minutes."]}}